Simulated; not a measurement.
{"formula": "Mg5Pd4Al", "space_group": "P4/mmm", "property": "orbital make-up of the electronic states", "method": {"name": "r²SCAN, with Löwdin's projections of the states", "program": "our DFT code", "known_error": "In our tests on 61 crystals, our DFT code and VASP agreed within 0.05 eV on a centre and 1 point on a share nine times in ten, but another choice of orbitals often changes a share by 10 to 60% of itself, and typically moves a centre by 0.1 eV, or by 0.3 for an early metal's d and 0.7 for a metal's p."}, "notes": ["Our DFT code projects the states on free atoms' orbitals, made orthogonal by Löwdin's method, and our own script averages over energy, so counts and shares are approximate.", "A shell's centre is the mean energy of the middle 80% of its filled states, over all its element's atoms, and its marks are the means around their 10% and 90% points. Its count includes its share of the bonds, so a formally empty shell has one too.", "Energies are from the Fermi level, and states are counted down to −12 eV, or −17 for Al 3p. A shell may have gaps between its marks, so its centre is a mean and needn't be a level. Weight in a distant band can pull a mark far out, and the centre too.", "Densities of states are of both spins, and are converged to about 5%, except beside narrow peaks and in dips. Those at the Fermi level are averaged over about 0.1 eV, so beside a steep edge they take in its tail."], "caution": "Some of these results are doubtful; see the notes after them.", "structure": {"cell": {"a": 3.202, "c": 15.872}, "sites": [["Mg", "1a", 0, 0, 0], ["Mg", "2g", 0, 0, 0.1943], ["Mg", "2g", 0, 0, 0.3857], ["Pd", "2h", 0.5, 0.5, 0.0969], ["Pd", "2h", 0.5, 0.5, 0.294], ["Al", "1d", 0.5, 0.5, 0.5]], "relaxed_in": "r²SCAN", "starting_structure": "a calculated one from the Alexandria database"}, "values": {"filled_shells": {"Pd 4d": {"electrons_per_atom": 9.7, "centre_eV": -3.27, "lower_mark_eV": -4.4, "upper_mark_eV": -2.2}, "Al 3p": {"electrons_per_atom": 2.9, "centre_eV": -3.08, "lower_mark_eV": -6.5, "upper_mark_eV": -0.7}}, "states_at_the_fermi_level_per_eV_per_atom": 0.31, "mean_states_per_eV_per_atom_in_ranges_from_the_fermi_level": {"−1.5 to 0 eV": 0.28, "−0.3 to 0 eV": 0.33, "0 to 0.3 eV": 0.32, "0 to 1.5 eV": 0.3}, "shares_at_the_fermi_level_percent": {"Pd 4d": 20, "Al 3p": 13, "the rest": 67}, "states_at_the_fermi_level_per_eV_per_atom_of_its_element": {"Pd 4d": 0.16, "Al 3p": 0.39}}, "ground_state": {"method": "r²SCAN", "program": "our DFT code", "energy_above_hull_meV_per_atom": 94, "magnetic_order": "none"}, "notes_on_the_results": {"notes": ["Within 1.5 eV of the Fermi level the density of states, per eV and atom and averaged over about 0.1 eV, is highest (0.36) at the lower end of that range. Within 1.5 eV of the Fermi level it is lowest (0.22) at −0.80 eV.", "The rest of the states lies in shells that aren't named, such as most elements' outer s, or in no orbital, as between the atoms. At the Fermi level it is so large that the named shells are a poor description. Most metals' empty p shells aren't projected on, so their neighbours' counts and shares take in part of that weight.", "The remaining notes are on the crystal's structure and ground state.", "The crystal's relaxation moved far from the starting structure."]}, "run_times": {"this_property": ["Our DFT code, r²SCAN single point with density of states (10 atoms, 363 k-points, 2,000-point k-mesh for the density of states): 25 s on 16 vCPUs (Intel Xeon)."]}}